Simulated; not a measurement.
{"material": "amorphous Pr₁O₀.₉₁N₀.₃₉ on Si", "family": "amorphous insulators on silicon, germanium and other cubic channels", "design": {"channel": "Si", "host": "Pr", "guest": null, "share": 0.4, "nitrogen": 0.3}, "what": "one periodic stack of amorphous Pr₁O₀.₉₁N₀.₃₉ and Si(001), with two interfaces", "formula": "Pr46N22O52Si88", "method": "A stack is periodic, with two abrupt interfaces on Si(001), and has no native oxide, interlayer, hydrogen or fixed charge. The insulator has just enough extra anions to take the electrons of the faces' cut bonds. The insulator was melted and quenched between the faces by the learned potential PET-MAD, with every mass set to 25 u, under restraints that keep the channel whole, its back bonds free of anions, the anions apart and the film unpolarised. Then r²SCAN relaxed it for up to about eight steps at one k-point, with the channel's inner planes held, and lined up the two sides by the potentials at their atoms. The insulator's edges are medians over 6 cells of the glass alone, which PET-MAD quenched and r²SCAN relaxed. They are from PBE0 with 1/ε∞ of exact exchange, in one snapshot of PET-MAD's zero-point and 300 K vibrations. The channel's edges are HSE06's at r²SCAN's lattice, with the valence edge raised as spin–orbit coupling raises r²SCAN's. The code is our DFT code, but for the channel's lattice and spin–orbit shift and the glass's ε∞, which are VASP's.", "check_against_measurements": {"summary": "This method failed its check, against internal photoemission from one group on 12 channels and photoemission from seven groups on silicon. Between channels, a change in the insulator's conduction edge over the channel's valence edge was 0.68 eV off (root mean square), where 0.5 was allowed and predicting no change gives 0.70. A change of insulator was 0.69 eV off for electrons, against 0.64, and 0.87 for holes, against 0.92. Without silica, both were about twice as far off as predicting no change. Against internal photoemission, the conduction edges of insulators other than silica lay 0.5 eV too low on silicon, on average, and 0.5 eV too high on germanium. Barriers for holes were 0.7 eV too high on average, and Al₂O₃'s and HfO₂'s on silicon 0.9 to 2.3 eV too high. Nine of the alloy channels weren't compared, SiGe among them. The channel's gap, which the barrier for electrons subtracts, is unchecked, as are the density, the permittivity and the bonds.", "properties": {}}, "known_limit": "Where our DFT code holds a lanthanide's 4f shell in the core, it uses pslibrary's PAW files with an added f projector. That projector was set by agreement with VASP, so a repeat in VASP isn't wholly independent.", "caveats": ["The potential feels no long-range field, and it sets where the ions near the interface end up, and so the interface's dipole. Melting eight pairs again in r²SCAN moved their mean barriers by up to 0.7 eV, and the standard errors leave that out.", "A stack has a gap if r²SCAN gives it over 0.3 eV at its one k-point. The others are averaged in, and the mean is unsound if they are the majority.", "The learned potential treated Pr as La. DFT has Pr with its 4f shell in the core, so the edges leave out any 4f levels.", "By our own rule, a cell is partly crystallised if its cations' strongest Bragg peak is over half a perfect crystal's. Glassy ones have 0.15 to 0.4 of it, and some lie between.", "The hybrid's gaps of these glasses can miss those of real films by about 2 eV either way. Silica's is 9.9 eV against a measured 8.9 (Afanas'ev and Stesmans, 2000)."], "this_stack": {"electron_barrier_ev": 0.061, "hole_barrier_ev": 1.714, "r2scan_gap_at_one_k_point_ev": 0.619}, "mean_of_all_stacks": {"electron_barrier_ev": 0.699, "hole_barrier_ev": 1.082, "percent_with_a_gap": 60.0}, "partly_crystallised": false, "strongest_bragg_peak_of_the_cations": 0.248, "mean_atom_of_the_channel_faces": {"bonds_to_insulator_anions": 2.0, "bonds_to_insulator_cations": 0.0, "bonds_along_the_face": 0.0, "share_with_under_four_bonds": 0.0}, "largest_force_left_ev_angstrom": 0.045, "quench_ps": 13.8, "structure_from_learned_potential": {"lattice_angstrom": [[10.88, 0.0, 0.0], [0.0, 10.88, 0.0], [0.0, 0.0, 34.355]], "sites_fractional": [["Si", 0.0299, 0.0243, 0.401], ["Si", 0.2403, 0.228, 0.4], ["Si", 0.9791, 0.481, 0.4021], ["Si", 0.2779, 0.7725, 0.3943], ["Si", 0.4853, 0.9848, 0.3923], ["Si", 0.7808, 0.2712, 0.4034], ["Si", 0.5281, 0.5197, 0.3947], ["Si", 0.7495, 0.7243, 0.3946], ["Si", 0.1268, 0.374, 0.3611], ["Si", 0.3755, 0.1286, 0.3554], ["Si", 0.1244, 0.8764, 0.3583], ["Si", 0.3773, 0.621, 0.3564], ["Si", 0.634, 0.3684, 0.3593], ["Si", 0.8829, 0.1295, 0.3604], ["Si", 0.638, 0.8766, 0.3573], ["Si", 0.8847, 0.6157, 0.3557], ["Si", 0.0036, 0.2524, 0.3187], ["Si", 0.2496, 0.0001, 0.317], ["Si", 0.0022, 0.7512, 0.3175], ["Si", 0.2476, 0.4966, 0.3182], ["Si", 0.503, 0.2529, 0.3175], ["Si", 0.7582, 0.006, 0.3183], ["Si", 0.5046, 0.7519, 0.3177], ["Si", 0.7501, 0.4974, 0.3171], ["Si", 0.125, 0.125, 0.2771], ["Si", 0.375, 0.375, 0.2771], ["Si", 0.125, 0.625, 0.2771], ["Si", 0.375, 0.875, 0.2771], ["Si", 0.625, 0.125, 0.2771], ["Si", 0.875, 0.375, 0.2771], ["Si", 0.625, 0.625, 0.2771], ["Si", 0.875, 0.875, 0.2771], ["Si", 0.0, 0.0, 0.2375], ["Si", 0.25, 0.25, 0.2375], ["Si", 0.0, 0.5, 0.2375], ["Si", 0.25, 0.75, 0.2375], ["Si", 0.5, 0.0, 0.2375], ["Si", 0.75, 0.25, 0.2375], ["Si", 0.5, 0.5, 0.2375], ["Si", 0.75, 0.75, 0.2375], ["Si", 0.125, 0.375, 0.1979], ["Si", 0.375, 0.125, 0.1979], ["Si", 0.125, 0.875, 0.1979], ["Si", 0.375, 0.625, 0.1979], ["Si", 0.625, 0.375, 0.1979], ["Si", 0.875, 0.125, 0.1979], ["Si", 0.625, 0.875, 0.1979], ["Si", 0.875, 0.625, 0.1979], ["Si", 0.0, 0.25, 0.1583], ["Si", 0.25, 0.0, 0.1583], ["Si", 0.0, 0.75, 0.1583], ["Si", 0.25, 0.5, 0.1583], ["Si", 0.5, 0.25, 0.1583], ["Si", 0.75, 0.0, 0.1583], ["Si", 0.5, 0.75, 0.1583], ["Si", 0.75, 0.5, 0.1583], ["Si", 0.125, 0.125, 0.1188], ["Si", 0.375, 0.375, 0.1188], ["Si", 0.125, 0.625, 0.1188], ["Si", 0.375, 0.875, 0.1188], ["Si", 0.625, 0.125, 0.1188], ["Si", 0.875, 0.375, 0.1188], ["Si", 0.625, 0.625, 0.1188], ["Si", 0.875, 0.875, 0.1188], ["Si", 0.9931, 0.0063, 0.0779], ["Si", 0.2541, 0.2435, 0.0799], ["Si", 0.998, 0.5023, 0.0782], ["Si", 0.2478, 0.7523, 0.0787], ["Si", 0.5039, 0.9974, 0.0783], ["Si", 0.7507, 0.2506, 0.0775], ["Si", 0.4965, 0.5052, 0.0797], ["Si", 0.7545, 0.7473, 0.0786], ["Si", 0.1234, 0.367, 0.0429], ["Si", 0.3771, 0.1176, 0.0383], ["Si", 0.1208, 0.8791, 0.0409], ["Si", 0.3781, 0.6345, 0.0381], ["Si", 0.6243, 0.3841, 0.0413], ["Si", 0.8715, 0.1306, 0.0339], ["Si", 0.635, 0.8759, 0.0392], ["Si", 0.8757, 0.6259, 0.0357], ["Si", 0.031, 0.2341, 0.9958], ["Si", 0.2285, 0.0118, 0.9987], ["Si", 0.9861, 0.777, 0.9969], ["Si", 0.2679, 0.4743, 0.0071], ["Si", 0.4832, 0.2719, 0.004], ["Si", 0.7614, 0.9801, 0.9924], ["Si", 0.5344, 0.7387, 0.9978], ["Si", 0.7243, 0.5197, 0.9971], ["Pr", 0.039, 0.7537, 0.7322], ["Pr", 0.4997, 0.3664, 0.7509], ["O", 0.5449, 0.559, 0.7856], ["N", 0.08, 0.5031, 0.8809], ["O", 0.4907, 0.4883, 0.4408], ["N", 0.0021, 0.301, 0.9515], ["O", 0.3928, 0.9155, 0.7793], ["N", 0.5696, 0.7638, 0.5022], ["O", 0.203, 0.5109, 0.9655], ["O", 0.5241, 0.4372, 0.6322], ["N", 0.3746, 0.3034, 0.5409], ["Pr", 0.2772, 0.5408, 0.8485], ["O", 0.5944, 0.8133, 0.7447], ["Pr", 0.7554, 0.051, 0.63], ["N", 0.0452, 0.7433, 0.9523], ["N", 0.621, 0.6249, 0.9789], ["Pr", 0.3986, 0.713, 0.7437], ["O", 0.5895, 0.15, 0.5946], ["O", 0.6331, 0.6281, 0.4051], ["O", 0.1907, 0.0594, 0.8136], ["O", 0.2608, 0.0536, 0.6303], ["N", 0.85, 0.5155, 0.8205], ["Pr", 0.0917, 0.1753, 0.6403], ["O", 0.6894, 0.3133, 0.724], ["O", 0.2924, 0.1343, 0.8946], ["Pr", 0.1622, 0.3604, 0.743], ["O", 0.4866, 0.8125, 0.9585], ["Pr", 0.6515, 0.4482, 0.8387], ["Pr", 0.1852, 0.3893, 0.5562], ["O", 0.7445, 0.8345, 0.6136], ["Pr", 0.2218, 0.0297, 0.7466], ["Pr", 0.7105, 0.3765, 0.661], ["Pr", 0.3011, 0.884, 0.8441], ["O", 0.9704, 0.9571, 0.4408], ["O", 0.0464, 0.5578, 0.438], ["Pr", 0.3416, 0.2096, 0.8328], ["O", 0.0893, 0.8871, 0.8711], ["O", 0.9651, 0.998, 0.6072], ["Pr", 0.965, 0.7789, 0.614], ["Pr", 0.7904, 0.2285, 0.9378], ["N", 0.0606, 0.223, 0.5276], ["N", 0.7032, 0.0103, 0.948], ["O", 0.0461, 0.5334, 0.7313], ["O", 0.3619, 0.2017, 0.7533], ["O", 0.4102, 0.8801, 0.5774], ["O", 0.177, 0.7079, 0.8097], ["Pr", 0.5688, 0.0247, 0.7503], ["O", 0.5374, 0.236, 0.9612], ["O", 0.0093, 0.971, 0.7553], ["O", 0.0995, 0.1785, 0.7071], ["O", 0.8864, 0.8903, 0.9856], ["Pr", 0.3244, 0.8489, 0.6464], ["N", 0.3112, 0.2844, 0.4412], ["Pr", 0.7459, 0.9774, 0.4528], ["O", 0.5313, 0.0316, 0.4361], ["Pr", 0.6266, 0.8831, 0.5535], ["Pr", 0.2725, 0.7234, 0.9489], ["O", 0.2187, 0.564, 0.5131], ["N", 0.8947, 0.1511, 0.867], ["Pr", 0.4026, 0.8797, 0.4739], ["Pr", 0.5166, 0.2432, 0.4688], ["O", 0.2017, 0.3581, 0.6241], ["O", 0.3189, 0.7133, 0.8852], ["O", 0.1863, 0.912, 0.5005], ["Pr", 0.2225, 0.2977, 0.9301], ["O", 0.7396, 0.0319, 0.7878], ["Pr", 0.9723, 0.9991, 0.8251], ["N", 0.7798, 0.0087, 0.5183], ["O", 0.0177, 0.7814, 0.5435], ["N", 0.2089, 0.6962, 0.6155], ["N", 0.3869, 0.8737, 0.4053], ["N", 0.8742, 0.3852, 0.4228], ["O", 0.4223, 0.0676, 0.5072], ["O", 0.8047, 0.7478, 0.4391], ["O", 0.2387, 0.7246, 0.4392], ["O", 0.6098, 0.603, 0.8822], ["Pr", 0.9811, 0.0069, 0.5388], ["O", 0.341, 0.4832, 0.7194], ["Pr", 0.3868, 0.0991, 0.5757], ["Pr", 0.0505, 0.9694, 0.9307], ["O", 0.2045, 0.362, 0.8113], ["Pr", 0.6976, 0.744, 0.8008], ["Pr", 0.9972, 0.6816, 0.8502], ["O", 0.9276, 0.7981, 0.6774], ["Pr", 0.0405, 0.7656, 0.4671], ["N", 0.1391, 0.1295, 0.9819], ["Pr", 0.558, 0.3602, 0.5672], ["Pr", 0.6595, 0.8047, 0.9075], ["Pr", 0.5507, 0.4562, 0.9301], ["Pr", 0.8496, 0.4836, 0.7501], ["O", 0.8322, 0.7082, 0.7533], ["N", 0.136, 0.124, 0.4177], ["N", 0.6728, 0.3958, 0.5105], ["Pr", 0.6771, 0.1098, 0.8503], ["O", 0.8664, 0.2111, 0.6602], ["Pr", 0.2627, 0.5003, 0.4507], ["N", 0.5324, 0.9512, 0.8758], ["O", 0.9578, 0.296, 0.7694], ["Pr", 0.2409, 0.7449, 0.5508], ["Pr", 0.6601, 0.5931, 0.4764], ["Pr", 0.9868, 0.3431, 0.839], ["Pr", 0.4577, 0.0324, 0.9355], ["O", 0.819, 0.8217, 0.8516], ["O", 0.6577, 0.3033, 0.8891], ["Pr", 0.2099, 0.1364, 0.4845], ["O", 0.455, 0.7061, 0.6782], ["N", 0.2577, 0.9357, 0.9562], ["Pr", 0.9787, 0.5182, 0.9463], ["N", 0.7682, 0.4406, 0.9569], ["O", 0.7022, 0.0054, 0.6946], ["O", 0.765, 0.5515, 0.685], ["O", 0.5523, 0.2551, 0.8102], ["O", 0.3753, 0.3924, 0.886], ["Pr", 0.8838, 0.1326, 0.729], ["Pr", 0.7124, 0.7609, 0.6887], ["Pr", 0.3367, 0.5179, 0.6518], ["O", 0.3728, 0.3738, 0.9885], ["O", 0.2391, 0.8338, 0.7129], ["N", 0.7286, 0.1977, 0.4443], ["Pr", 0.8531, 0.2972, 0.4902]]}, "structure_after_r2scan": {"lattice_angstrom": [[10.88, 0.0, 0.0], [0.0, 10.88, 0.0], [0.0, 0.0, 34.355]], "sites_fractional": [["Si", 0.0239, 0.0227, 0.4003], ["Si", 0.2345, 0.2275, 0.3999], ["Si", 0.9749, 0.4814, 0.4011], ["Si", 0.2718, 0.7716, 0.3933], ["Si", 0.481, 0.9825, 0.392], ["Si", 0.7731, 0.2712, 0.4018], ["Si", 0.5201, 0.5196, 0.3924], ["Si", 0.7422, 0.7235, 0.3944], ["Si", 0.1238, 0.374, 0.3611], ["Si", 0.3726, 0.1288, 0.356], ["Si", 0.1201, 0.8766, 0.358], ["Si", 0.3709, 0.6219, 0.3552], ["Si", 0.6285, 0.3682, 0.3583], ["Si", 0.8789, 0.1296, 0.36], ["Si", 0.6355, 0.8781, 0.3573], ["Si", 0.8813, 0.6178, 0.356], ["Si", 0.0019, 0.2513, 0.3182], ["Si", 0.2485, 0.9995, 0.317], ["Si", 0.0004, 0.7504, 0.3171], ["Si", 0.2451, 0.4947, 0.3174], ["Si", 0.5002, 0.2506, 0.317], ["Si", 0.7567, 0.005, 0.3177], ["Si", 0.5032, 0.7516, 0.3174], ["Si", 0.7488, 0.4972, 0.3169], ["Si", 0.125, 0.125, 0.2771], ["Si", 0.375, 0.375, 0.2771], ["Si", 0.125, 0.625, 0.2771], ["Si", 0.375, 0.875, 0.2771], ["Si", 0.625, 0.125, 0.2771], ["Si", 0.875, 0.375, 0.2771], ["Si", 0.625, 0.625, 0.2771], ["Si", 0.875, 0.875, 0.2771], ["Si", 0.0, 0.0, 0.2375], ["Si", 0.25, 0.25, 0.2375], ["Si", 0.0, 0.5, 0.2375], ["Si", 0.25, 0.75, 0.2375], ["Si", 0.5, 0.0, 0.2375], ["Si", 0.75, 0.25, 0.2375], ["Si", 0.5, 0.5, 0.2375], ["Si", 0.75, 0.75, 0.2375], ["Si", 0.125, 0.375, 0.1979], ["Si", 0.375, 0.125, 0.1979], ["Si", 0.125, 0.875, 0.1979], ["Si", 0.375, 0.625, 0.1979], ["Si", 0.625, 0.375, 0.1979], ["Si", 0.875, 0.125, 0.1979], ["Si", 0.625, 0.875, 0.1979], ["Si", 0.875, 0.625, 0.1979], ["Si", 0.0, 0.25, 0.1583], ["Si", 0.25, 0.0, 0.1583], ["Si", 0.0, 0.75, 0.1583], ["Si", 0.25, 0.5, 0.1583], ["Si", 0.5, 0.25, 0.1583], ["Si", 0.75, 0.0, 0.1583], ["Si", 0.5, 0.75, 0.1583], ["Si", 0.75, 0.5, 0.1583], ["Si", 0.125, 0.125, 0.1188], ["Si", 0.375, 0.375, 0.1188], ["Si", 0.125, 0.625, 0.1188], ["Si", 0.375, 0.875, 0.1188], ["Si", 0.625, 0.125, 0.1188], ["Si", 0.875, 0.375, 0.1188], ["Si", 0.625, 0.625, 0.1188], ["Si", 0.875, 0.875, 0.1188], ["Si", 0.9925, 0.0063, 0.0784], ["Si", 0.2526, 0.2451, 0.0798], ["Si", 0.9989, 0.5013, 0.0782], ["Si", 0.2485, 0.7511, 0.0788], ["Si", 0.5048, 0.9967, 0.0781], ["Si", 0.7496, 0.2503, 0.0775], ["Si", 0.4973, 0.5041, 0.0788], ["Si", 0.7532, 0.748, 0.0782], ["Si", 0.1212, 0.3658, 0.0417], ["Si", 0.376, 0.1176, 0.0389], ["Si", 0.1196, 0.8776, 0.0418], ["Si", 0.3784, 0.6359, 0.037], ["Si", 0.6251, 0.3815, 0.0399], ["Si", 0.8691, 0.1289, 0.0338], ["Si", 0.6343, 0.876, 0.0377], ["Si", 0.8747, 0.6231, 0.0358], ["Si", 0.0258, 0.2307, 0.9953], ["Si", 0.2278, 0.0108, 0.0003], ["Si", 0.9848, 0.774, 0.9982], ["Si", 0.2651, 0.4768, 0.0062], ["Si", 0.4802, 0.2703, 0.0031], ["Si", 0.7638, 0.98, 0.9914], ["Si", 0.5357, 0.7376, 0.9959], ["Si", 0.7262, 0.5163, 0.9958], ["Pr", 0.0138, 0.7659, 0.7284], ["Pr", 0.4721, 0.3671, 0.7497], ["O", 0.513, 0.5696, 0.7831], ["N", 0.0459, 0.5157, 0.8765], ["O", 0.479, 0.4874, 0.4381], ["N", 0.0013, 0.2939, 0.9498], ["O", 0.3667, 0.9105, 0.7779], ["N", 0.5239, 0.7431, 0.5052], ["O", 0.2032, 0.51, 0.9635], ["O", 0.4962, 0.4427, 0.6302], ["N", 0.3591, 0.305, 0.5397], ["Pr", 0.2454, 0.5436, 0.8499], ["O", 0.5669, 0.8116, 0.739], ["Pr", 0.738, 0.0525, 0.6268], ["N", 0.0469, 0.7392, 0.954], ["N", 0.6189, 0.6189, 0.9793], ["Pr", 0.3746, 0.716, 0.7411], ["O", 0.578, 0.1737, 0.5966], ["O", 0.6267, 0.6257, 0.4036], ["O", 0.1684, 0.0686, 0.8133], ["O", 0.2375, 0.0623, 0.6248], ["N", 0.813, 0.5354, 0.8133], ["Pr", 0.0701, 0.1829, 0.6391], ["O", 0.6606, 0.3259, 0.722], ["O", 0.2825, 0.1262, 0.8953], ["Pr", 0.1321, 0.3707, 0.7402], ["O", 0.4898, 0.8101, 0.9559], ["Pr", 0.6205, 0.4645, 0.8367], ["Pr", 0.1671, 0.3872, 0.5535], ["O", 0.7226, 0.8306, 0.6125], ["Pr", 0.2001, 0.0346, 0.7469], ["Pr", 0.6803, 0.3729, 0.6587], ["Pr", 0.2762, 0.8868, 0.8418], ["O", 0.9597, 0.9559, 0.4397], ["O", 0.0402, 0.5541, 0.4384], ["Pr", 0.3159, 0.2212, 0.8361], ["O", 0.064, 0.8915, 0.8696], ["O", 0.9465, 0.0053, 0.6037], ["Pr", 0.9516, 0.7873, 0.6103], ["Pr", 0.7922, 0.2278, 0.9301], ["N", 0.0406, 0.2253, 0.5247], ["N", 0.7102, 0.0121, 0.9462], ["O", 0.0239, 0.5454, 0.7286], ["O", 0.3677, 0.1794, 0.7448], ["O", 0.3995, 0.8871, 0.5798], ["O", 0.1562, 0.7152, 0.8078], ["Pr", 0.5398, 0.0241, 0.7445], ["O", 0.522, 0.2323, 0.9588], ["O", 0.9823, 0.9763, 0.7555], ["O", 0.0824, 0.1837, 0.7059], ["O", 0.888, 0.8885, 0.9852], ["Pr", 0.2941, 0.8565, 0.6444], ["N", 0.3009, 0.2859, 0.4417], ["Pr", 0.7371, 0.9816, 0.4522], ["O", 0.5238, 0.0288, 0.4365], ["Pr", 0.6047, 0.8648, 0.5535], ["Pr", 0.2744, 0.7225, 0.9485], ["O", 0.2009, 0.5662, 0.514], ["N", 0.8667, 0.174, 0.8602], ["Pr", 0.3864, 0.8812, 0.4725], ["Pr", 0.5045, 0.2409, 0.4689], ["O", 0.1672, 0.3666, 0.6215], ["O", 0.2988, 0.7191, 0.8838], ["O", 0.1771, 0.9142, 0.4988], ["Pr", 0.2222, 0.2875, 0.9347], ["O", 0.7111, 0.0602, 0.7808], ["Pr", 0.9515, 0.0091, 0.8252], ["N", 0.7563, 0.9917, 0.519], ["O", 0.0039, 0.786, 0.5382], ["N", 0.1738, 0.7127, 0.6131], ["N", 0.3844, 0.8693, 0.404], ["N", 0.8677, 0.3853, 0.4201], ["O", 0.4047, 0.0703, 0.5063], ["O", 0.7907, 0.7481, 0.4399], ["O", 0.2289, 0.726, 0.4381], ["O", 0.5898, 0.6105, 0.8826], ["Pr", 0.9604, 0.0093, 0.5364], ["O", 0.3147, 0.4802, 0.7168], ["Pr", 0.3798, 0.1047, 0.5758], ["Pr", 0.0537, 0.9584, 0.9334], ["O", 0.1822, 0.3683, 0.8069], ["Pr", 0.676, 0.7417, 0.7948], ["Pr", 0.9735, 0.6935, 0.8449], ["O", 0.9091, 0.812, 0.6741], ["Pr", 0.0286, 0.7641, 0.466], ["N", 0.1348, 0.1246, 0.9829], ["Pr", 0.5385, 0.3721, 0.5657], ["Pr", 0.6514, 0.8184, 0.9013], ["Pr", 0.5522, 0.457, 0.9306], ["Pr", 0.8241, 0.4932, 0.7434], ["O", 0.8072, 0.7162, 0.7458], ["N", 0.132, 0.1202, 0.4169], ["N", 0.662, 0.4041, 0.5095], ["Pr", 0.6497, 0.1293, 0.8435], ["O", 0.8433, 0.2132, 0.658], ["Pr", 0.2554, 0.5026, 0.4518], ["N", 0.5225, 0.9635, 0.8719], ["O", 0.9292, 0.3081, 0.7642], ["Pr", 0.226, 0.7506, 0.5486], ["Pr", 0.637, 0.5934, 0.4747], ["Pr", 0.9552, 0.3592, 0.8326], ["Pr", 0.4524, 0.0305, 0.9344], ["O", 0.7977, 0.8338, 0.8446], ["O", 0.644, 0.3157, 0.886], ["Pr", 0.1979, 0.1371, 0.484], ["O", 0.4165, 0.7058, 0.6743], ["N", 0.261, 0.9339, 0.958], ["Pr", 0.9788, 0.5169, 0.9434], ["N", 0.767, 0.4401, 0.9542], ["O", 0.6783, 0.0097, 0.6902], ["O", 0.7444, 0.5534, 0.6788], ["O", 0.5152, 0.2767, 0.8111], ["O", 0.3445, 0.3874, 0.8839], ["Pr", 0.8572, 0.1347, 0.7276], ["Pr", 0.697, 0.7647, 0.6839], ["Pr", 0.3127, 0.5232, 0.6504], ["O", 0.3714, 0.3754, 0.9884], ["O", 0.2125, 0.8472, 0.7108], ["N", 0.7204, 0.1996, 0.4434], ["Pr", 0.8442, 0.3095, 0.487]]}, "definitions": "The barrier for holes is the channel's valence edge less the insulator's, and that for electrons is the insulator's conduction edge less the channel's. By our own rule, the glass's valence edge passes over one filled level for every 20 anions, which in oxides usually puts it 0.2 to 0.7 eV under the highest, and with nitrogen can put it further. Its conduction edge passes over up to as many empty levels that are spread over fewer than ten atoms.", "run_times": ["r²SCAN and HSE06 on the channel's crystal in our DFT code (8 atoms): 26 s on 16 vCPUs (Intel Xeon).", "melt, quench and vibrations of the glass with PET-MAD, 6 runs (92 atoms): 752 to 1,828 s each on 4 vCPUs (AMD EPYC, Intel Xeon).", "r²SCAN relaxation of the glass in our DFT code, 6 runs (92 atoms): 438 to 1,367 s each on 16 vCPUs (AMD EPYC, Intel Xeon).", "levels of the glass in our DFT code, once with HSE06 and twice with dielectric-dependent PBE0, 6 runs (92 atoms): 256 to 872 s each on 16 vCPUs (AMD EPYC, Intel Xeon).", "melt and quench of the insulator on the channel with PET-MAD, 10 runs (208 atoms): 530 to 1,343 s each on 16 vCPUs (AMD EPYC, Intel Xeon).", "r²SCAN relaxation of the stack in our DFT code, 10 runs (208 atoms): 172 to 524 s each on 16 vCPUs (AMD EPYC, Intel Xeon)."]}